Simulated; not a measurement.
{"formula": "C16H18Cl2O2Sn", "space_group": "P-1", "property": "spin–orbit splittings at the band edges", "method": {"name": "r²SCAN with spin–orbit coupling", "program": "dft", "known_error": "In our tests on 11 semiconductors with no atom heavier than tellurium, r²SCAN's split-off energies were typically 5% under the measured ones (in Carrier and Wei, arXiv:cond-mat/0403409), while its gaps are usually too narrow, and its spin splittings have had only one test against measurement (Sakano et al., arXiv:1205.3005)."}, "notes": ["The bands, and so the gap, were made self-consistent with spin–orbit coupling, with no atom moved.", "The crystal has an inversion, which with time reversal keeps every level twofold, so no band's spins are split.", "Coordinates of k are in the reciprocal axes of the conventional cell.", "The remaining notes are on the crystal's structure and ground state.", "In a crystal of molecules, the gap in r²SCAN+rVV10 was typically 35 to 45% narrower than by G₀W₀ in our tests."], "structure": {"cell": {"a": 7.285, "b": 8.446, "c": 13.69, "alpha": 91.52, "beta": 83.14, "gamma": 82.02}, "sites": [["Sn", "2i", 0.2474, 0.2561, 0.2428], ["H", "2i", -0.0318, 0.1736, 0.9128], ["H", "2i", 0.0761, 0.8811, 0.9015], ["H", "2i", 0.1614, 0.1312, 0.703], ["H", "2i", 0.1605, 0.8817, 0.3997], ["H", "2i", 0.1836, 0.4212, 0.69], ["H", "2i", 0.1944, 0.3634, 0.9008], ["H", "2i", 0.21, 0.9639, 0.1671], ["H", "2i", 0.2329, 0.9508, 0.5559], ["H", "2i", 0.2289, 0.6383, 0.8311], ["H", "2i", 0.2541, 0.1018, 0.0736], ["H", "2i", 0.2899, 0.5256, 0.5289], ["H", "2i", 0.2427, 0.6471, 0.9609], ["H", "2i", 0.347, 0.8337, 0.3011], ["H", "2i", 0.3722, 0.4849, 0.3503], ["H", "2i", 0.3951, 0.8162, 0.4248], ["H", "2i", 0.4165, 0.5207, 0.8813], ["H", "2i", 0.463, 0.7371, 0.1252], ["H", "2i", 0.4605, 0.691, 0.6723], ["C", "2i", 0.1164, 0.1291, 0.9022], ["C", "2i", 0.176, 0.9648, 0.896], ["C", "2i", 0.2065, 0.1788, 0.6327], ["C", "2i", 0.2207, 0.3404, 0.6257], ["C", "2i", 0.2486, 0.0756, 0.5496], ["C", "2i", 0.2446, 0.2365, 0.8949], ["C", "2i", 0.2807, 0.399, 0.535], ["C", "2i", 0.309, 0.1356, 0.46], ["C", "2i", 0.2993, 0.0512, 0.141], ["C", "2i", 0.3087, 0.8839, 0.3759], ["C", "2i", 0.3288, 0.2978, 0.4511], ["C", "2i", 0.3229, 0.6334, 0.8877], ["C", "2i", 0.3928, 0.3548, 0.3528], ["C", "2i", 0.3662, 0.9108, 0.8826], ["C", "2i", 0.4351, 0.18, 0.8803], ["C", "2i", 0.5008, 0.9835, 0.1262], ["O", "2i", 0.3478, 0.0455, 0.3731], ["O", "2i", 0.4431, 0.7531, 0.8752], ["Cl", "2i", 0.0605, 0.7634, 0.676], ["Cl", "2i", 0.1583, 0.4819, 0.145]], "relaxed_in": "r²SCAN+rVV10", "starting_structure": "a measured one from the Crystallography Open Database"}, "values": {"r²SCAN_gap_without_the_coupling_eV": 3.53, "r²SCAN_gap_with_the_coupling_eV": 3.53, "valence_top_at": "zone-boundary point k = (0.5, 0, 0)", "conduction_bottom_at": "zone-boundary point k = (0, 0.5, −0.5)", "valence_spin_splitting_meV": 0, "valence_spin_splitting_coefficient_α_eV_Å": 0, "conduction_spin_splitting_meV": 0, "conduction_spin_splitting_coefficient_α_eV_Å": 0}, "ground_state": {"method": "r²SCAN+rVV10", "program": "dft", "energy_above_hull_meV_per_atom": 177, "magnetic_order": "none"}, "notes_on_the_results": {"notes": ["Without the coupling, neither edge is a threefold level that lies clear of the other bands, so no split-off energy is given.", "The remaining notes are on the crystal's structure and ground state.", "Its volume ends 6% smaller than in the measured structure from which it began. The calculation leaves out thermal and zero-point expansion."]}, "run_times": {"this_property": ["r²SCAN single point, 2 runs (78 atoms): 15 s (18 k-points) and 46 s (60 k-points) on 16 vCPUs (Intel Xeon).", "r²SCAN single point with band energies, 3 runs (78 atoms, 18 k-points): from 20 s (bands at 44 k-points) to 61 s (bands at 60 k-points) on 16 vCPUs, summing to 1.8 min.", "r²SCAN+SOC single point with band energies (78 atoms, 18 k-points, with a search for the band edges over many further k-points): 60 s on 16 vCPUs (Intel Xeon).", "Together these used 61 vCPU-minutes."]}}